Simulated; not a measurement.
{"formula": "HgInF6", "space_group": "P-1", "property": "band gap", "method": {"name": "HSE06, without phonons or spin–orbit coupling, but for the values that name the coupling", "program": "dft", "known_error": "We have no test on such magnets, and in our tests on 44 magnetic insulators of 3d metals HSE06 missed the measured gap by 0.7 eV on average."}, "notes": ["Whether the gap is direct is judged in the zone of the magnetic cell, which is twice as large as the crystal's primitive cell and folds its bands.", "That is with the moments along c, and is only an estimate, since a magnet's band edges may be other states in the two methods.", "The remaining notes are on the crystal's structure and ground state.", "r²SCAN can choose the wrong magnetic order, or give one to a crystal that really has none."], "values": {"band_gap_eV": 1.73, "gap_type": "indirect", "least_direct_gap_eV": 1.85, "band_gap_with_spin_orbit_eV": 1.74, "sizes_of_the_largest_moments_within_atomic_spheres_μB": {"Hg": 0.38, "F": 0.15}}, "structure": {"cell": {"a": 5.09, "b": 5.224, "c": 5.769, "alpha": 89.07, "beta": 65.05, "gamma": 61.58}, "sites": [["Hg", "1a", 0, 0, 0], ["In", "1g", 0, 0.5, 0.5], ["F", "2i", 0.146, 0.1068, 0.254], ["F", "2i", 0.1747, 0.2379, 0.7464], ["F", "2i", 0.4631, 0.4295, 0.2683]], "relaxed_in": "r²SCAN", "starting_structure": "a calculated one from the Alexandria database"}, "ground_state": {"method": "r²SCAN", "program": "dft", "energy_above_hull_meV_per_atom": 77, "band_gap_eV": 0.62, "band_gap_with_spin_orbit_eV": 0.63, "magnetic_order": "antiferromagnetic"}, "notes_on_the_results": {"notes": ["The gap with spin–orbit coupling is HSE06's, plus the 0.01 eV that the coupling adds to the gap in r²SCAN on this structure."]}, "run_times": {"this_property": ["HSE06 single point with band energies (16 atoms, 32 k-points, bands at 5 k-points, spin-polarised): 66 s on 16 vCPUs (Intel Xeon)."]}}